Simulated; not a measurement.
{"formula": "Cu2MgSe2", "space_group": "R-3m", "property": "relaxed structure and formation energy", "method": {"name": "r²SCAN", "program": "dft", "known_error": "On compounds other than oxides and halides in our tests, it missed measured formation enthalpies by 0.06 eV per atom and volumes by 1.6% on average. Its competing phases and elements may have used one too. Put on one zero, their energies agreed within 0.13 meV per atom in nine of ten, but about one magnetic run in fifty ended in another state."}, "notes": ["A learned potential took the relaxation's first steps, and DFT finished it. No distortion of lower symmetry was looked for, except any that an order of spins or orbitals brings, so the crystal may be unstable against one.", "The hull is built from a list of measured and predicted phases of these elements, in the same method. Most of those were relaxed by a learned potential and then loosely by DFT, which in a few left the potential's cell as it was.", "In our tests the cohesive energies of 22 transition metals missed by 0.4 eV per atom on average, and a compound carries its elements' errors in proportion.", "The formation energy is relative to fcc Cu, hcp Mg and trigonal Se.", "Our list of phases has no other structure of this formula, so none was compared.", "r²SCAN puts Cu's and Ag's filled d levels too high, so such a compound's gap is typically 0.6 to 1.1 eV too narrow, and can close."], "values": {"formation_energy_eV_per_atom": -0.614, "energy_above_hull_meV_per_atom": 71, "cohesive_energy_eV_per_atom": 3.53, "band_gap_eV": 0.76, "gap_is_direct": true, "least_direct_gap_eV": 0.76, "density_g_per_cm3": 5.71, "volume_Å3_per_atom": 17.99, "magnetic_order": "none", "dimensions_of_bonding": 3, "is_polar": false, "nearest_neighbours_Å": {"Cu–Se": 2.42, "Cu–Mg": 2.71}, "neighbours": {"Cu": "4 Se (1 at 2.42 and 3 at 2.55 Å), 3 Cu at 2.61 Å and 1 Mg at 2.71 Å [CuSe₄ tetrahedron, angles 101 to 117°]", "Mg": "2 Cu at 2.71 Å and 6 Se at 2.76 Å [MgSe₆ octahedron]", "Se": "4 Cu (1 at 2.42 and 3 at 2.55 Å) and 3 Mg at 2.76 Å"}, "shortest_distances_of_other_pairs_Å": {"Mg–Mg": 3.94}, "lowest_mixture_of_other_formulas": [{"formula": "Cu3Se2", "space_group": "P-42_1m", "share_of_atoms": 0.5, "formation_energy_eV_per_atom": -0.191, "structure_is_from": "the Materials Project"}, {"formula": "MgSe", "space_group": "P6_3mc", "share_of_atoms": 0.4, "formation_energy_eV_per_atom": -1.473, "structure_is_from": "the Materials Project"}, {"formula": "Cu", "share_of_atoms": 0.1}], "energy_above_that_mixture_meV_per_atom": 71}, "structure": {"cell": {"a": 3.939, "c": 20.081}, "sites": [["Cu", "6c", 0, 0, 0.135], ["Mg", "3a", 0, 0, 0], ["Se", "6c", 0, 0, 0.2557]], "relaxed_in": "r²SCAN", "before_relaxation": {"source": "a calculated one from the Alexandria database", "space_group": "R-3m", "cell": {"a": 3.983, "c": 20.173}, "sites": [["Cu", "6c", 0, 0, 0.1344], ["Mg", "3a", 0, 0, 0], ["Se", "6c", 0, 0, 0.2559]]}}, "notes_on_the_results": {"notes": ["Through its 4 Se, Cu shares a face with 1 Mg, edges with 3 Cu, and corners with 6 Cu (Cu–Se–Cu 101°) and 9 Mg. Through its 6 Se, Mg shares faces with 2 Cu, edges with 6 Mg, and corners with 18 Cu.", "The MgSe in the mixture lies 11 meV per atom below a measured form, which is in space group Fm-3m (COD 9008673).", "No moments survive from a start with parallel spins.", "The band gap is direct, at Γ. The valence bands are as high at a point near k = (0.07, 0.07, 0), to within 0.01 eV. Here k is in the reciprocal axes of the conventional cell."]}, "run_times": {"relaxation_and_ground_state": ["The learned potential PET-MAD, first guess at the structure, which DFT may not use (5 atoms): 10 s on 4 vCPUs (AMD EPYC).", "r²SCAN single point, 3 runs (5 atoms): from 9 s (108 k-points, spin-polarised) to 11 s (512 k-points) on 4 vCPUs (AMD EPYC), summing to 29 s.", "r²SCAN relaxation (5 atoms, 242 k-points, 4 steps): 10 s on 4 vCPUs (AMD EPYC).", "r²SCAN single point with band energies, 2 runs (5 atoms, 256 k-points): 9 s (bands at 11 k-points) and 10 s (bands at 154 k-points) on 4 vCPUs (AMD EPYC).", "Together these used 4.5 vCPU-minutes."]}}